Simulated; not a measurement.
{"property": "capture of carriers at a defect's level", "host": "monoclinic HfO₂", "formula": "HfO2", "space_group": "P2_1/c", "defect": "N on a site of O next to Ti on a site of Hf", "symbol": "N_O–Ti_Hf", "level": "(-1/-2)", "lies_on": "site 1 of O's 2 kinds (4 Hf at a mean 2.20 Å in the crystal)", "series": ["Capture at the levels of N_O–Ti_Hf in monoclinic HfO₂", "Capture at the (-1/-2) level of N_O in monoclinic HfO₂, alone and with a neighbouring defect", "Capture at the (-1/-2) level of Ti_Hf in monoclinic HfO₂, alone and with a neighbouring defect"], "method": "Every value is calculated by DFT, and not measured, in our plane-wave PAW DFT code. Each is under its method's name: the screened hybrid HSE06; DD-r²SCAN, which is r²SCAN with a share of 1/ε∞ = 0.22 of unscreened exact exchange; the middle-range hybrid HISS; or plain r²SCAN, whose gap is too narrow. The cell has 144 sites, on r²SCAN's lattice, with one mean-value k-point and smooth cutoffs centred on 510 eV (HSE06 and HISS) and 540 eV (DD-r²SCAN and r²SCAN). Each charge's start came from a search of many sites, shapes and spins in r²SCAN and HSE06, on an earlier build. HSE06 relaxed those starts. To find two states that a downhill path joins, one charge's structure is then given the other charge and relaxed. Each method relaxed both states at those spins, and followed each along the line through the minima, with closed shells kept unpolarised. Lower electronic states were searched for at both minima's structures, and not at the other points. The points take a looser SCF tolerance than the default, which moved a test's energy by under 0.2 meV. Where the carrier leaves its orbital on the defect, the difference of the two curves is extended as a straight line. Levels have Kumagai and Oba's correction (Phys. Rev. B 89, 195205), and count from that method's own band edges. The ions beyond the cell are added, as a second vibration that a point charge displaces, to the relaxation energies, Huang–Rhys factors, light, barriers and cross-sections. Cross-sections follow Alkauskas, Yan and Van de Walle (Phys. Rev. B 90, 075202), on each method's anharmonic curves. All take HSE06's electron–phonon coupling with the bands within 26 meV of the edge, uncorrected for the cell's charge, and a point charge's Sommerfeld factor at HSE06's harmonic mean mass. That analysis is by our own code. There is no spin–orbit coupling, dispersion term, vibrational entropy or narrowing of the gap by vibrations.", "lab_check": {"result": "This kind missed most of the marks that were set before it was compared with measurements. Only its levels passed. The figures are HSE06's, mostly for Si, Ge and GaN, and no gate oxide or silicon nitride was checked.", "levels": "Passed in HSE06 and DD-r²SCAN, and missed in the other two. 55 of 57 were found, and missed by 0.13 eV on average (10% of the gap), and by up to 0.67. DD-r²SCAN's missed by 0.13, HISS's by 0.18 and r²SCAN's by 0.28. Differences within a host missed by 0.14 eV, which is 90% of their mean size, though those over 0.2 eV had the right sign in 93% of pairs. The only three in oxides (Ga₂O₃ and ZnO) were all about 0.4 eV too shallow (34 to 71% of their depth). HSE06's gaps of GaN and AlN are 8% too narrow, and the other hybrids' 5 to 16% too wide. Oxides' gaps may be further off.", "relaxation_energies": "Missed. 20 were too large by 0.17 eV on average (53% of the measured mean), as an offset and not a factor, and the other hybrids' were larger still. In GaN about 0.07 eV of that comes from how the measured ones are defined. Changes within a host were good to 28%, and those over 0.1 eV had the right sign in 96% of pairs. Ten phonon energies were 37% too low, largely as they leave out the ions beyond the cell.", "light": "Missed. All 16 energies were too low, by 0.45 eV on average (17%; DD-r²SCAN's missed by 12% and HISS's by 11%) and by up to 1.3 in ZnO, though changes over 0.2 eV within a host all had the right sign. Ten widths in GaN were within 11% on average, but their order was unreliable.", "cross_sections": "Missed badly. 30 of 44 got a value. The 16 that release under three times their relaxation energy were off by a median factor of 10, and by up to 10⁵. The other 14 were off by a median factor of about 6,000, and by up to 10¹⁰ or more, nearly all too low, as were all 7 at attractive centres.", "barriers": "Missed. The cross-sections' own had a value for only 11, which missed by 0.02 eV on average, or as much as their size. Of the 16 classical barriers on the curves, 8 were under 0.1 eV, and the rest were 0.12 to 2.3 eV. So a high barrier or a small cross-section here doesn't show that the real capture is slow."}, "known_error": "A random sample, of 69 levels of 25 defects, was repeated in HSE06 in a cell about twice as large, at one k-point. In gaps over 2 eV the levels moved by 0.3% of the gap on average, the relaxation energies by 1.5% of their mean and the barriers by 5% of theirs. In narrower gaps those were 1.3%, 7% and 27%, the last mostly in a few cases. Cross-sections typically moved under twofold, but at worst by over 10⁵ (in Ge). By the later, fuller set of those repeats, about one in nine distances between the minima, and one in seven Huang–Rhys factors, moved by 10% or more. Searching 26 crossings in all coordinates changed their barriers by about 20% of their mean, and lowered 5 by over 0.1 eV. In a small cell, VASP's HSE06 repeated 172 sums of the two relaxation energies to 0.3% of their mean in the wider gaps, and to 0.5% in the narrower. In one more it ended in another electronic state, and was 55% higher. A barrier that rests on an extended curve is rough. Searching 61 defects again, with three times the random moves, found a lower state at 7 of their 183 stable charges (4%).", "definitions": "Q is the mass-weighted distance along the straight line from the higher charge's minimum (x = 0) to the lower's (x = 1). A charge's relaxation energy is its energy at the other's structure above its own minimum. Its phonon energy is from the cell's curvature along Q about that minimum, and its Huang–Rhys factor counts the phonons in its relaxation. A barrier on the curves is the least classical energy at which the two states meet, with the carrier at its band's edge. Tunnelling or a crossing off the line can make a real activation energy far lower, and a repulsive centre's field adds to it. Marcus's is (released − λ)²/4λ, for the mean relaxation energy λ, where the two are within twofold. A capture is inverted if it releases more than the final charge's relaxation energy. Light's energies are vertical ones, between the level and that band's edge. They're given where they lie in the gap and both charges keep the carrier on the defect, and don't show that it glows. A width is at half height, for a Gaussian. It takes one vibration along the line for all those in the cell, and so is narrower than they would give wherever soft and stiff ones both take part. A cross-section is for direct capture by many phonons alone, into one final structure, and is the coefficient over √(3kT/m), with the density-of-states mass. It leaves out capture through excited or hydrogen-like states, other vibrations, Auger capture and light, so a real one can be far larger. The carrier is taken to be in its band, though many oxides trap holes by themselves. A host's atom between the sites, with an empty site beside it, has sometimes just swung aside by about 1 Å, with its bonds whole. A small v is a vacancy.", "notes_with_values_in_HSE06_unless_they_name_another_method": ["In this host HSE06 traps a hole with no defect, about 0.11 eV from its band's edge. So a defect binds one only by as much as its level is deeper than that.", "Some of these results are doubtful; see the notes after them."], "band_gap_eV": {"HSE06": 5.72, "DD-r²SCAN": 6.58, "HISS": 6.58, "r²SCAN": 4.59}, "level_above_valence_band_eV": {"HSE06": 4.29, "DD-r²SCAN": 4.61, "HISS": 4.5, "r²SCAN": 3.83}, "distance_between_the_minima_u½Å": {"HSE06": 1.6, "DD-r²SCAN": 1.64, "HISS": 1.66, "r²SCAN": 1.49}, "longest_move_of_an_atom_Å": {"HSE06": 0.13, "DD-r²SCAN": 0.13, "HISS": 0.13, "r²SCAN": 0.13}, "part_of_each_relaxation_energy_from_ions_beyond_the_cell_eV": 0.28, "states": [{"charge": -1, "net_spin_μB": 0, "structure_in_HSE06": "One N lies on a 4-fold site of O, with 1 Ti at 1.92 Å, 3 Hf at 2.16 to 2.26 Å and 5 O at 2.59 to 2.79 Å. One Ti lies on a 7-fold site of Hf, with 1 N at 1.92 Å and 6 O at 1.94 to 2.36 Å. Those two atoms are 1.92 Å apart.", "relaxation_energy_eV": {"HSE06": 1.0, "DD-r²SCAN": 1.04, "HISS": 1.1, "r²SCAN": 0.88}, "phonon_energy_meV": {"HSE06": 51, "DD-r²SCAN": 51, "HISS": 53, "r²SCAN": 49}, "Huang_Rhys_factor": {"HSE06": 17.0, "DD-r²SCAN": 18.0, "HISS": 19.0, "r²SCAN": 15.0}}, {"charge": -2, "net_spin_μB": 1, "structure_in_HSE06": "One N lies on a 4-fold site of O, with 1 Ti at 2.08 Å, 3 Hf at 2.11 to 2.16 Å and 4 O at 2.59 to 2.71 Å. One Ti lies on a 7-fold site of Hf, with 6 O at 2.06 to 2.37 Å and 1 N at 2.08 Å. Those two atoms are 2.08 Å apart.", "relaxation_energy_eV": {"HSE06": 1.03, "DD-r²SCAN": 1.08, "HISS": 1.16, "r²SCAN": 0.84}, "phonon_energy_meV": {"HSE06": 48, "DD-r²SCAN": 48, "HISS": 50, "r²SCAN": 46}, "Huang_Rhys_factor": {"HSE06": 19.0, "DD-r²SCAN": 20.0, "HISS": 21.0, "r²SCAN": 15.0}}], "electron_capture": {"reaction": "N_O–Ti_Hf(-1) + e⁻ → N_O–Ti_Hf(-2)", "centre": "repulsive", "energy_released_eV": {"HSE06": 1.43, "DD-r²SCAN": 1.97, "HISS": 2.08, "r²SCAN": 0.76}, "barrier_on_the_curves_eV": {"HSE06": 0.04, "r²SCAN": 0.0}, "Marcus's_barrier_eV": {"HSE06": 0.04, "DD-r²SCAN": 0.2, "HISS": 0.2, "r²SCAN": 0.0}, "emitted_light_eV": {"HSE06": 0.41, "DD-r²SCAN": 0.89, "HISS": 0.92}, "its_width_at_0_K_eV": {"DD-r²SCAN": 0.6, "HISS": 0.63}, "absorbed_light_that_frees_the_carrier_eV": {"HSE06": 2.43, "DD-r²SCAN": 3.01, "HISS": 3.18, "r²SCAN": 1.63}, "direct_multiphonon_cross_section_at_300_K_cm²": {"HSE06": 3.7e-17, "DD-r²SCAN": 1.7e-18, "HISS": 1.9e-18, "r²SCAN": 8e-17}, "its_range_among_the_hybrids_in_decades": 1.3, "in_HSE06": {"coupling_eV_per_u½Å": 0.039, "coupling_taken_at": "N_O–Ti_Hf(-2)", "Sommerfeld_factor_at_300_K": 0.009, "coefficient_at_300_K_cm³_per_s": 3.5e-10, "cross_section_cm²": {"150 K": 8.2e-18, "450 K": 7.6e-17}, "its_activation_energy_near_300_K_eV": 0.05}}, "hole_capture": {"reaction": "N_O–Ti_Hf(-2) + h⁺ → N_O–Ti_Hf(-1)", "centre": "attractive", "energy_released_eV": {"HSE06": 4.29, "DD-r²SCAN": 4.61, "HISS": 4.5, "r²SCAN": 3.83}, "barrier_on_the_curves_eV": {"HSE06": "over 2.5", "DD-r²SCAN": "over 2.5", "HISS": "over 2.5", "r²SCAN": "over 2.5"}, "Marcus's_barrier_eV": {"HSE06": "over 2.5", "DD-r²SCAN": "over 2.5", "HISS": "over 2.5", "r²SCAN": "over 2.5"}, "emitted_light_eV": {"HSE06": 3.29, "DD-r²SCAN": 3.57, "HISS": 3.39, "r²SCAN": 2.95}, "its_width_at_0_K_eV": {"HSE06": 0.55, "DD-r²SCAN": 0.56, "HISS": 0.58, "r²SCAN": 0.53}, "absorbed_light_that_frees_the_carrier_eV": {"HSE06": 5.31, "DD-r²SCAN": 5.69, "HISS": 5.66}, "doubts_on_the_cross_section": "In HSE06 the capture releases over three times its relaxation energy, where one vibration gives far too little, and other routes usually take over. An attractive centre often captures much faster through its hydrogen-like states.", "direct_multiphonon_cross_section_at_300_K_cm²": {"HSE06": "under 1e-24", "DD-r²SCAN": "under 1e-24", "HISS": "under 1e-24", "r²SCAN": "under 1e-24"}, "in_HSE06": {"coupling_eV_per_u½Å": 0.016, "coupling_taken_at": "N_O–Ti_Hf(-1)", "Sommerfeld_factor_at_300_K": 30.0}}, "agreement_between_methods": {"the_level_lies": {"in the gap's upper half": "HSE06, DD-r²SCAN, HISS and r²SCAN"}, "the_lower_barrier_on_the_curves_is": {"the electron's": "HSE06, DD-r²SCAN, HISS and r²SCAN"}, "the_electron's_capture_is": {"inverted": "HSE06, DD-r²SCAN and HISS", "not inverted": "r²SCAN"}, "the_hole's_capture_is": {"inverted": "HSE06, DD-r²SCAN, HISS and r²SCAN"}, "range_of_λ_among_the_hybrids_as_percent_of_its_mean": 11}, "atoms_in_HSE06": {"orbital_that_takes_the_carrier": "By Löwdin's projections at x = 0.5 and one k-point, which can make like atoms differ, it has 83% on Ti1 (mostly d), and 1% on the half of the atoms that is furthest from the defect.", "bonds_and_near_distances_that_change_most_Å_from_-1_to_-2": ["N1–Ti1 1.916 → 2.079", "O2–Ti1 1.954 → 2.076", "Hf3–N1 2.260 → 2.143", "O1–Ti1 1.944 → 2.061", "Hf5–O2 2.096 → 2.017", "Hf4–O1 2.064 → 1.997"], "columns": "atom | place at x = 0, in Å from the defect's middle | move to x = 1, in Å | moments at x = 0 and 1, in μB | Bader charges likewise", "nearest_atoms": ["N1 | -0.31 -0.64 -0.64 | -0.04 -0.08 -0.08 | 0.00 0.00 | -1.68 -1.77", "Ti1 | 0.31 0.64 0.64 | -0.04 0.01 0.07 | 0.00 0.87 | 2.36 2.07", "O1 | 1.95 -0.35 0.97 | 0.07 -0.04 0.03 | 0.00 0.02 | -1.31 -1.34", "O2 | 1.41 2.12 -0.01 | 0.04 0.08 -0.02 | 0.00 0.02 | -1.32 -1.35", "O3 | -1.24 1.77 1.63 | -0.08 0.06 0.08 | 0.00 0.01 | -1.39 -1.41", "Hf1 | -1.88 -1.82 0.28 | 0.00 0.01 -0.02 | 0.00 0.01 | 2.72 2.70", "O4 | 1.01 1.34 2.59 | -0.01 0.00 0.00 | 0.00 0.00 | -1.33 -1.35", "Hf2 | -1.47 0.29 -2.29 | 0.01 -0.02 0.01 | 0.00 0.00 | 2.73 2.71", "O5 | -0.79 -0.84 1.94 | -0.03 -0.01 0.01 | 0.00 0.01 | -1.38 -1.39", "Hf3 | 0.69 -2.25 -1.87 | -0.02 0.03 0.02 | 0.00 0.00 | 2.74 2.72", "O6 | -0.91 1.85 -0.98 | -0.01 -0.01 0.01 | 0.00 0.01 | -1.38 -1.40", "O7 | -2.68 -1.21 -1.61 | -0.06 0.02 0.00 | 0.00 0.00 | -1.36 -1.36", "O8 | 0.07 -0.83 -3.34 | 0.01 0.00 -0.04 | 0.00 0.00 | -1.41 -1.41", "Hf4 | 3.16 -1.86 0.27 | 0.00 0.00 0.01 | 0.00 0.01 | 2.76 2.75", "Hf5 | 3.13 3.27 0.27 | -0.01 0.00 -0.01 | 0.00 0.01 | 2.77 2.75"]}, "curves_in_HSE06": {"columns": "x | Q in u½Å | the cell's energy in eV above its own minimum, of N_O–Ti_Hf(-1) | of N_O–Ti_Hf(-2). Brackets mark a point that the curve leaves out, as one charge's electrons are changing their state there or before it, and a dash one that wasn't obtained.", "points": ["-1.63 | -2.61 | 2.627 | –", "-1.24 | -1.98 | 1.423 | –", "-0.84 | -1.34 | 0.621 | (2.328)", "-0.43 | -0.69 | 0.154 | 1.545", "0.00 | 0.00 | 0.000 | 0.744", "0.25 | 0.40 | 0.048 | 0.413", "0.50 | 0.80 | 0.188 | 0.181", "0.75 | 1.20 | 0.412 | 0.045", "1.00 | 1.60 | 0.715 | 0.000", "1.44 | 2.30 | 1.431 | 0.135", "1.93 | 3.09 | 2.489 | 0.594", "2.44 | 3.91 | 3.855 | 1.397", "2.98 | 4.76 | 5.593 | 2.600"]}, "host_crystal": {"primitive_cell_Å": ["5.1136 0.0000 -0.0068", "0.0000 5.1816 0.0000", "-0.8647 0.0000 5.2237"], "supercell_matrix": [[-1, 2, -1], [1, 2, 1], [2, -1, -1]], "nearest_image_Å": 12.4, "means_over_directions_in_r²SCAN": {"optical_permittivity": 4.55, "static_permittivity": 17.6, "mean_longitudinal_optical_phonon_meV": 83}, "masses_of_one_band_and_valley_in_HSE06": {"electron": {"density_of_states": 1.6, "harmonic_mean": 1.3}, "hole": {"density_of_states": 3.1, "harmonic_mean": 2.7}}}, "notes_on_the_results": {"notes_with_values_in_HSE06_unless_they_name_another_method": ["This N_O–Ti_Hf(-2) lies 0.03 eV above the lowest that was found at that charge. The level between the two charges' lowest states is at 4.26 eV from the valence band's edge.", "In the search for starts this pair at -2 lay above its separated parts at every Fermi level, so there it isn't bound, and would last only while they can't move.", "When the lowest N_O–Ti_Hf(-2) was given a hole, it relaxed to a state 0.08 eV above the lowest N_O–Ti_Hf(-1)."]}, "run_times": ["HSE06 relaxation and search for lower electronic states in our DFT code, 4 runs (144 atoms): 34 to 65 s each on one H100.", "HSE06 in our DFT code: both charges' relaxations, the points of both curves, and the searches for lower electronic states (144 atoms): 293 s on one H100.", "HSE06 relaxation of the perfect supercell, and band edges in the primitive cell, in our DFT code (144 atoms): 19 s on one H200.", "HSE06 electron–phonon couplings with the band edges in our DFT code (144 atoms): 190 s on one H100.", "DD-r²SCAN in our DFT code: both charges' relaxations, the points of both curves, and the searches for lower electronic states (144 atoms): 404 s on one H100.", "DD-r²SCAN relaxation of the perfect supercell, and band edges in the primitive cell, in our DFT code (144 atoms): 17 s on one H200.", "HISS in our DFT code: both charges' relaxations, the points of both curves, and the searches for lower electronic states (144 atoms): 432 s on one H100.", "HISS relaxation of the perfect supercell, and band edges in the primitive cell, in our DFT code (144 atoms): 49 s on one H200.", "r²SCAN in our DFT code: both charges' relaxations, the points of both curves, and the searches for lower electronic states (144 atoms): 1,493 s on 32 vCPUs (AMD EPYC 9755).", "r²SCAN relaxation of the perfect supercell, and band edges in the primitive cell, in our DFT code (144 atoms): 20 s on 32 vCPUs (AMD EPYC)."]}